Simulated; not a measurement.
{"formula": "PdGeTe", "space_group": "Pca2_1", "property": "relaxed structure and formation energy", "method": {"name": "r²SCAN", "program": "dft", "known_error": "On compounds other than oxides and halides in our tests, it missed measured formation enthalpies by 0.06 eV per atom and volumes by 1.6% on average. Its competing phases and elements may have used any of our builds. Put on one zero, their energies agreed within 0.13 meV per atom in nine of ten, but about one magnetic run in fifty ended in another state."}, "notes": ["A learned potential took the relaxation's first steps, and DFT finished it. No distortion of lower symmetry was looked for, except any that an order of spins or orbitals brings, so the crystal may be unstable against one.", "The values with spin–orbit coupling rest on a further run, with no atom moved. All the others leave it out.", "The hull is built from a list of measured and predicted phases of these elements, in the same method. Most of those were relaxed by a learned potential and then loosely by DFT, which in a few left the potential's cell as it was.", "In our tests the cohesive energies of 22 transition metals missed by 0.4 eV per atom on average, and a compound carries its elements' errors in proportion.", "The states at the Fermi level are averaged over about 0.1 eV."], "values": {"formation_energy_eV_per_atom": -0.308, "energy_above_hull_meV_per_atom": 25, "cohesive_energy_eV_per_atom": 3.72, "band_gap_eV": 0.0, "states_at_fermi_level_per_eV_per_atom": 0.14, "unenhanced_sommerfeld_coefficient_mJ_per_K2_per_mol_of_atoms": 0.33, "density_g_per_cm3": 8.02, "volume_Å3_per_atom": 21.16, "magnetic_order": "none", "formation_energy_with_spin_orbit_eV_per_atom": -0.304, "band_gap_with_spin_orbit_eV": 0.0, "states_at_fermi_level_with_spin_orbit_per_eV_per_atom": 0.14, "dimensions_of_bonding": 3, "is_polar": true, "nearest_neighbours_Å": {"Pd–Ge": 2.52, "Ge–Te": 2.69}, "neighbours": {"Pd": "3 Ge (1 at 2.52 and 2 at 2.53 Å) and 3 Te (1 at 2.71, 1 at 2.72 and 1 at 2.78 Å)", "Ge": "3 Pd (1 at 2.52 and 2 at 2.53 Å) and 2 Te at 2.69 and 3.45 Å [1 more Te at 3.67 Å]", "Te": "2 Ge at 2.69 and 3.45 Å and 3 Pd (1 at 2.71, 1 at 2.72 and 1 at 2.78 Å)"}, "shortest_distances_of_other_pairs_Å": {"Ge–Ge": 3.5}, "lowest_mixture_of_other_formulas": [{"formula": "PdGe", "space_group": "Pnma", "share_of_atoms": 0.444, "formation_energy_eV_per_atom": -0.418, "structure_is_from": "the Materials Project"}, {"formula": "PdTe2", "space_group": "P-3m1", "share_of_atoms": 0.333, "formation_energy_eV_per_atom": -0.334, "structure_is_from": "the Materials Project"}, {"formula": "GeTe", "space_group": "R-3m", "share_of_atoms": 0.222, "formation_energy_eV_per_atom": -0.066, "structure_is_from": "Alexandria"}], "energy_above_that_mixture_meV_per_atom": 4}, "structure": {"cell": {"a": 6.318, "b": 6.366, "c": 6.313}, "sites": [["Pd", "4a", 0.0156, 0.2301, 0], ["Ge", "4a", 0.1242, 0.1185, 0.3694], ["Te", "4a", 0.1221, 0.6382, 0.1161]], "relaxed_in": "r²SCAN", "before_relaxation": {"source": "a calculated one, made by putting other elements into a structure from the Materials Project or the Crystallography Open Database and relaxing it with the learned potential PET-OMat", "space_group": "Pca2_1", "cell": {"a": 6.358, "b": 6.412, "c": 6.342}, "sites": [["Pd", "4a", 0.0151, 0.2326, 0], ["Ge", "4a", 0.1232, 0.1168, 0.3707], ["Te", "4a", 0.1242, 0.6344, 0.1179]]}}, "notes_on_the_results": {"notes": ["Through its 3 Te, Pd shares corners with 6 Pd (Pd–Te–Pd 116 to 117°). That count leaves out Ge.", "The formation energy is relative to fcc Pd (ferromagnetic in r²SCAN, unlike the real metal; the moments lower that metal by about 10 meV per Pd atom), diamond Ge and trigonal Te.", "The crystal lies 25 meV per atom above another structure of this formula, one built by analogy in space group Pbca. That structure has a formation energy of −0.333 eV per atom and 21.5 Å³ per atom, and is listed with 24 atoms in its primitive cell. On its own mesh of k-points, that structure's gap is zero in r²SCAN.", "No lower state came from starting with parallel spins.", "It has no gap, as the valence and conduction bands overlap, by at least 0.50 eV.", "With spin–orbit coupling it has no gap, as the valence and conduction bands overlap by at least 0.53 eV. Without it there is none, as they overlap by at least 0.50 eV. The two overlaps come from different k-points, so a change in them needn't all be the coupling's."]}, "run_times": {"relaxation_and_ground_state": ["The learned potential PET-MAD, first guess at the structure, which DFT may not use (12 atoms): 13 s on 4 vCPUs (AMD EPYC).", "r²SCAN single point, 5 runs (12 atoms): from 15 s (128 k-points, light settings) to 80 s (128 k-points, spin-polarised, light settings) on 4 vCPUs (Intel Xeon), summing to 3.2 min.", "r²SCAN relaxation (12 atoms, 150 k-points, 5 steps): 67 s on 4 vCPUs (Intel Xeon Platinum 8259CL).", "r²SCAN single point with band energies, 2 runs (12 atoms, 200 k-points): 23 s (bands at 19 k-points) and 2.4 min (bands at 184 k-points) on 4 vCPUs.", "r²SCAN single point with band energies (12 atoms, 200 k-points, bands at 508 k-points): 42 s on 16 vCPUs (AMD EPYC).", "r²SCAN single point with density of states (12 atoms, 5×5×5 k-mesh, 10×10×10 k-mesh for the density of states): 21 s on 16 vCPUs (AMD EPYC).", "r²SCAN+SOC single point with density of states (12 atoms, 5×5×5 k-mesh, 10×10×10 k-mesh for the density of states): 57 s on 16 vCPUs (AMD EPYC).", "r²SCAN+SOC single point with band energies (12 atoms, 5×5×5 k-mesh, bands at 16 k-points): 3 s on one H100 GPU.", "Together these used 61 vCPU-minutes and 3 s of an H100."]}}